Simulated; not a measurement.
{"formula": "Na", "space_group": "Im-3m", "property": "relaxed structure and ground state", "method": {"name": "rVV10", "program": "VASP 6.6.1", "in_general": "The crystal is relaxed with density functional theory in VASP, a plane-wave PAW code, using rVV10, a nonlocal van der Waals functional, with spin. DFT starts from a learned potential's guess (PET-MAD or PET-OMat) where that lies near the starting structure, and from the starting structure too where the guess goes far. A few collinear magnetic orders are tried wherever a moment survives, and the relaxation keeps the starting symmetry unless such an order lowers it. All this is at 0 K, for perfectly ordered crystals, without zero-point energy, spin–orbit coupling or a Hubbard U. VASP gives the energies, forces and stresses, and our own optimiser moves the atoms and the cell, with the stress corrected for the finite cutoff."}, "structure": {"cell": {"a": 4.13}, "sites": [["Na", "2a", 0, 0, 0]], "relaxed_in": "rVV10", "starting_structure": "a measured one from the Crystallography Open Database", "before_relaxation": {"space_group": "Im-3m", "cell": {"a": 4.235}, "sites": [["Na", "2a", 0, 0, 0]]}}, "values": {"volume_Å3_per_atom": 35.22, "density_g_per_cm3": 1.08, "formation_energy_eV_per_atom": 0.0, "band_gap_eV": 0.0, "magnetic_order": "none"}, "measured": ["Measured at 78 K: a = 4.235 Å (Barrett, Acta Crystallographica, 1956; COD 9011002). The relaxed volume is 7.3% smaller."], "notes_on_the_results": {"notes": ["Relaxed Na: space group Im-3m, 1 atom in the primitive cell, 35.22 Å³ per atom, 1.08 g/cm³", "Neighbours: Na has 14 Na (8 at 3.58 and 6 at 4.13 Å).", "Formation energy: 0.000 eV per atom, from bcc Na (space group Im-3m).", "Magnetism: no moments survive from a start with parallel spins. The first, coarse run had moments, which died in the relaxation.", "Band gap (rVV10): none, so it is a metal. The density of states at the Fermi level, averaged over about 0.1 eV, is 0.45 per eV per atom."]}, "run_times": {"this_calculation": ["VASP, rVV10 single point (1 atom, 5×5×5 k-mesh, spin-polarised, light settings): 5 s on 16 vCPUs (Intel Xeon).", "The learned potential PET-OMat, finite-difference Hessian to precondition DFT's relaxation, 3 runs (1 atom): 8 to 11 s each on 4 vCPUs (Intel Xeon), summing to 28 s.", "VASP, rVV10 relaxation, 3 runs (1 atom): from 26 s (15×15×15 k-mesh, 3 steps) to 45 s (11×11×11 k-mesh, spin-polarised, 5 steps) on 16 vCPUs (AMD EPYC), summing to 1.9 min.", "VASP, rVV10 single point with band energies (1 atom, 11×11×11 k-mesh, bands at 132 k-points): 13 s on 16 vCPUs (AMD EPYC).", "Together these used 36 vCPU-minutes."]}}